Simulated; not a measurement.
{"title": "A matched pair for the selective deposition of Ru: Ru(dmpd)₂, with no inhibitor, on Mo(110) and on SiO₂", "precursor": "Ru(dmpd)₂ [bis(2,4-dimethylpentadienyl)ruthenium]", "co-reactant": "H₂ [hydrogen]", "series": ["Selective deposition: Ru(dmpd)₂ [bis(2,4-dimethylpentadienyl)ruthenium], with no inhibitor, on two surfaces. The first is each member in turn, and the second is amorphous SiO₂ with 4.1 OH per nm²", "Selective deposition: each precursor, with no inhibitor, on two surfaces. The first is bare Mo(110), and the second is amorphous SiO₂ with 4.1 OH per nm²"], "method": "Plane-wave PAW DFT, on periodic slabs. Learned potentials quenched any glass and proposed the poses and paths, and r²SCAN+rVV10 refined the lowest, so it gives the structures, bond lengths and charges. The other functionals' energies are single points on those structures, with hybrids only where the slab has a gap. A lower pose or path may exist, and only a few sorts of first reaction were searched.", "known_errors": "Such calculations failed our test of whether they predict a measured selectivity. A kinetic rule, which we fixed beforehand, turned their energies into a call of growth on one surface, on the other, or with no selectivity. It was right for 22 of 50 published cases (44%), where always saying “no selectivity” is right for 25. Of the 25 selective cases it got 6 and had 3 backwards, and it called 9 of the other 25 selective. Where all the functionals agreed it was right for 19 of 38. On 24 further cases it got 11, as does that same guess. This tests the slabs, the energies and that rule together, and says nothing of any one energy's accuracy. The simpler comparisons of rates that are given here weren't tested themselves, and neither they nor the methods' agreement should be read as a forecast of whether or where a film grows. Each surface is one small, ideal patch, which is taken to stay as it is. A rate is that of the most reactive site that was found, however scarce, so a face with few such sites can seem as reactive as one with many. Steps, grain boundaries, dirt, later reactions, the precursor's decomposition in the gas and the growth of nuclei are left out, so a ratio of first steps' rates isn't a film's selectivity. This method's transition states missed our check against measurements: r²SCAN+rVV10 put 18 of 19, mostly of small molecules on silicon and metals, lower against the gas than experiments do, and was off by 0.38 eV on average (76% of their mean size, or 3.7 decades in a rate at 250 °C), and rev-vdW-DF2 by 0.30 eV (59%). A second check judged r²SCAN+rVV10's mean errors by pass marks that we fixed beforehand. Its measurements are mostly of small molecules, and its desorptions mostly of weakly bound ones, near 200 K. The 55 free-energy barriers to desorption from metals were 22% off, mostly too high, which passes, but is no better than guessing one value for all (rev-vdW-DF2 was 30% off, mostly too low, and misses). Without Au and Ag r²SCAN+rVV10's error is 32%, which would miss. The 31 on bare oxides and graphite were 18% off, which passes (rev-vdW-DF2 was 29% off, and misses). The 20 prefactors of desorption were 1.5 decades off, mostly too high, which only just passes, but is no better than guessing one value for all. The 16 free-energy barriers to a first reaction on metals were 26% off, mostly too low, which misses (rev-vdW-DF2 was 26% off, mostly too low, and misses). The 14 free-energy barriers to a layer's decomposition on metals were 51% off, mostly too high, which misses, and is no better than guessing one value for all (rev-vdW-DF2 was 50% off, and misses). The worst was four times too high, in a perfect layer that left its fragments no free site, and 3 more layers gave no value. The 10 chances that a precursor reacts at a collision were 4.2 decades off, too high in 8, which misses, and is no better than guessing one value for all (rev-vdW-DF2 was 4.0 decades off, too high in 8, and misses). About half of those references are our estimates from the dose that saturates a face, whereas the calculation is for its best site. The 12 chances that H₂ or CH₄ reacts at a collision with a metal were 1.6 decades off, too high in 12, which passes (rev-vdW-DF2 was 1.0 decades off, too high in 10, and passes). The 43 full layers' densities were 27% off, which misses. On metals the outcome was right for 42 of 43 molecules that react on heating, and 18 of 27 that leave whole, which misses. Another 5 of its slowest cases hadn't ended. No rate was checked for a precursor of Mo, Ru or Hf, on a native oxide, or for any precursor on a layer. The SiO₂ slab isn't in its lowest form. The values here count from the slab as it was prepared, unless they say otherwise.", "definitions": "Energies are electronic ones, in eV, with no zero-point term. A binding energy, a top and a reaction energy count from the surface and the molecule apart, and are negative where they lie lower. A reaction's top is its highest saddle, or what stands in for one, and its products may lie higher still. Its barrier is that top above the whole molecule's bound state, as it's given. No barrier was searched between that state and the gas or a path's start, so the desorption barrier is taken as the binding's size. A reaction's values are those of the site where its path was followed, and its product may lie lower at another. A table of the fastest reaction's rates takes each method's own fastest at each temperature. A star marks what is bound to the surface, and ·H a molecule or ligand that has taken up a hydrogen.", "rates": {"about": "Rates are by transition-state theory, from each named method's energies on r²SCAN+rVV10's structures, with a value for each temperature. The spread is the range of the methods' logarithms. rev-vdW-DF2 and optB88-vdW are close kin, so their agreement shows little. Gases are ideal, with their translation, rigid rotation, symmetry number and spin. Calculated vibrations are r²SCAN+rVV10's harmonic ones, of the whole molecule and of the surface's light atoms that it engages. A small imaginary one counts as real, and any under 50 cm⁻¹ is raised to that. Every site is taken to cover 0.2 nm², to match the calculated one, to ignore its neighbours and to trap each molecule that strikes it while it's empty. Desorption follows from that by detailed balance. “At once” marks a constant over kT/h, about 10¹³ s⁻¹, where this theory fails and no spread is given. A reaction's rate is how fast an unreacted site is converted for good, if that were its only reaction. A product can fall back until its by-product leaves, or until a further step uses it up, which is assumed to take a second. Only the time that a site spends unreacted is counted, so a rate can exceed that step's. An H atom that splits off an arriving molecule on a metal is assumed not to return. The rate includes the wait for a molecule, so it can't exceed the collisions, and methods that all reach that limit may still differ on the barrier. Tunnelling, other conformers and a weakly bound molecule's free gliding are left out, so the spread isn't the whole error. These are single steps on an ideal face, and not rates of growth.", "celsius": [150, 250, 350], "pressures_Pa": {"precursor": 10, "co-reactant": 100}}, "surfaces": {"Mo(110)": {"is": "bare Mo(110)", "work_function_eV": {"r²SCAN+rVV10": 4.74}}, "SiO₂": {"is": "amorphous SiO₂ with 4.1 OH per nm²", "note": "This is one patch of 1.5 nm² of one glass, whose sites differ from each other and from other patches'. It has strained small rings, and hollows about 5 Å deep.", "slab's_band_edges_from_the_vacuum_eV": {"r²SCAN+rVV10": {"highest_filled": -8.15, "lowest_empty": -1.93}, "HSE06-D3(BJ)": {"highest_filled": -9.09, "lowest_empty": -1.75}}}}, "precursor_on_the_clean_surfaces": {"Mo(110)": {"cell": "1.12 nm², 64 atoms before the gas, 3×3 k-points and 510 eV", "doubts": ["Some of these results are doubtful; see the notes after them."], "whole_molecule": {"held_by": "4 bonds between its Ru and the face's Mo, 12 bonds between its C and the face's Mo and 2 bonds between its H and the face's Mo", "shortest_distances_Å": {"its Ru to the face's Mo": 2.69, "its C to the face's Mo": 2.27, "its H to the face's Mo": 1.98}, "its_most_stretched_bond": "Ru–C, by 61%", "bader_charge_of_the_bound_molecule_e": -2.31, "binding_energy_eV": {"r²SCAN+rVV10": -4.78, "rev-vdW-DF2": -4.2, "optB88-vdW": -3.86, "spread": "0.92 eV (19%)"}, "vibrations": "calculated", "desorption": {"log10_prefactor_per_second_at_250_C": 20.4, "log10_rate_constant_per_second": {"r²SCAN+rVV10": [-39.6, -28.1, -20.3], "rev-vdW-DF2": [-32.7, -22.5, -15.6], "optB88-vdW": [-28.6, -19.2, -12.8], "spread": [11.0, 8.9, 7.5]}}}, "fastest_reaction_by_r²SCAN+rVV10_at_250_C": {"equation": "Ru(dmpd)₂ → C₁₄H₂₁Ru* + H*, by C–H scission", "doubts": ["Some of these results are doubtful; see the notes after them."], "sort": "scission of one of its C–H bonds", "lengths_at_its_top_Å": {"C–H, parting": 1.53}, "bader_charge_of_the_gas's_atoms_at_its_end_e": -3.02, "barrier_eV": {"r²SCAN+rVV10": 0.3, "rev-vdW-DF2": 0.28, "optB88-vdW": 0.31, "spread": "0.03 eV (10%)"}, "top_eV": {"r²SCAN+rVV10": -4.48, "rev-vdW-DF2": -3.92, "optB88-vdW": -3.55, "spread": "0.93 eV (21%)"}, "reaction_energy_eV": {"r²SCAN+rVV10": -6.17, "rev-vdW-DF2": -5.5, "optB88-vdW": -5.11, "spread": "1.06 eV (17%)"}, "vibrations": "calculated", "log10_prefactor_per_second_at_250_C": 13.3, "notes_on_the_results": {"doubts": ["Its reaction energy is that of a lower form of the product, to which no way was calculated."]}}, "notes_on_the_results": {"doubts": ["The bound molecule has a bond far longer than in the gas (Ru–C, by 61%), so it's only loosely called whole. Its binding, and the barriers that count from it, are those of a molecule that has already opened or partly come apart."]}}, "SiO₂": {"cell": "1.45 nm², 101 atoms before the gas, 1×1 k-points and 540 eV", "whole_molecule": {"held_by": "no bond or hydrogen bond, going by distances", "shortest_distances_Å": {"its Ru to the face's H": 2.83}, "bader_charge_of_the_bound_molecule_e": 0.08, "binding_energy_eV": {"r²SCAN+rVV10": -1.28, "rev-vdW-DF2": -1.14, "optB88-vdW": -1.51, "HSE06-D3(BJ)": -1.37, "ωB97M-V": -1.39, "spread": "0.37 eV (29%)"}, "vibrations": "calculated", "desorption": {"log10_prefactor_per_second_at_250_C": 18.0, "log10_rate_constant_per_second": {"r²SCAN+rVV10": [4.3, 6.9, 8.7], "rev-vdW-DF2": [5.9, 8.2, 9.8], "optB88-vdW": [1.6, 4.7, 6.8], "HSE06-D3(BJ)": [3.2, 6.0, 7.9], "ωB97M-V": [2.9, 5.8, 7.8], "spread": [4.3, 3.5, 3.0]}}}, "fastest_reaction_by_r²SCAN+rVV10_at_250_C": {"equation": "O–H* + Ru(dmpd)₂ → O–Ru(dmpd)* + Hdmpd", "doubts": ["Its top is the highest structure on the lowest way through all that DFT's search calculated, and may be no true saddle.", "Some of these results are doubtful; see the notes after them."], "sort": "exchange of its dmpd with the face's O–H", "lengths_at_its_top_Å": {"O–H, parting": 1.35, "H–C, forming": 1.41, "Ru–O, forming": 3.38}, "barrier_eV": {"r²SCAN+rVV10": 0.69, "rev-vdW-DF2": 0.67, "optB88-vdW": 0.67, "HSE06-D3(BJ)": 0.81, "ωB97M-V": 0.9, "spread": "0.23 eV (33%)"}, "top_eV": {"r²SCAN+rVV10": -0.59, "rev-vdW-DF2": -0.47, "optB88-vdW": -0.84, "HSE06-D3(BJ)": -0.56, "ωB97M-V": -0.5, "spread": "0.37 eV (63%)"}, "reaction_energy_with_the_by_product_in_the_gas_eV": {"r²SCAN+rVV10": 0.94, "rev-vdW-DF2": 0.92, "optB88-vdW": 0.64, "HSE06-D3(BJ)": 0.78, "ωB97M-V": 0.88, "spread": "0.30 eV (32%)"}, "desorption_barrier_of_the_by_product_eV": {"r²SCAN+rVV10": 1.68, "rev-vdW-DF2": 1.51, "optB88-vdW": 1.65, "HSE06-D3(BJ)": 1.41, "ωB97M-V": 1.55, "spread": "0.27 eV (16%)"}, "vibrations": "calculated", "log10_prefactor_per_second_at_250_C": 12.4, "notes_on_the_results": {"doubts": ["An approximate top stands in for its transition state, so its rate is rough.", "Its rate has the by-product leave before the product takes its settled form. If the two go together, the reaction may last more readily than its rate says, by up to 1.1 decades in r²SCAN+rVV10 at 250 °C."]}}}}, "co_reactant_on_the_clean_surface": {"Mo(110)": {"cell": "1.12 nm², 64 atoms before the gas, 3×3 k-points and 510 eV", "whole_molecule": {"held_by": "2 bonds between its H and the face's Mo", "shortest_distances_Å": {"its H to the face's Mo": 1.88}, "its_most_stretched_bond": "H–H, by 17%", "bader_charge_of_the_bound_molecule_e": -0.17, "binding_energy_eV": {"r²SCAN+rVV10": -0.5, "rev-vdW-DF2": -0.4, "optB88-vdW": -0.35, "spread": "0.15 eV (30%)"}, "vibrations": "calculated", "desorption": {"log10_prefactor_per_second_at_250_C": 14.5, "log10_rate_constant_per_second": {"r²SCAN+rVV10": [9.2, 10.2, 10.9], "rev-vdW-DF2": [10.3, 11.1, 11.7], "optB88-vdW": [10.9, 11.6, 12.1], "spread": [1.7, 1.4, 1.2]}}}, "fastest_reaction_by_r²SCAN+rVV10_at_250_C": {"equation": "H₂ → H* + H*", "sort": "scission of its H–H bond", "lengths_at_its_top_Å": {"H–H, parting": 1.06}, "bader_charge_of_the_gas's_atoms_at_its_end_e": -0.98, "barrier_eV": {"r²SCAN+rVV10": 0.05, "rev-vdW-DF2": 0.07, "optB88-vdW": 0.08, "spread": "0.03 eV"}, "top_eV": {"r²SCAN+rVV10": -0.45, "rev-vdW-DF2": -0.34, "optB88-vdW": -0.27, "spread": "0.18 eV (40%)"}, "reaction_energy_eV": {"r²SCAN+rVV10": -1.62, "rev-vdW-DF2": -1.41, "optB88-vdW": -1.33, "spread": "0.29 eV (18%)"}, "vibrations": "calculated"}, "log10_rate_of_the_fastest_reaction_per_site_per_second": {"r²SCAN+rVV10": [6.3, 6.2, 6.2], "rev-vdW-DF2": [6.3, 6.2, 6.1], "optB88-vdW": [6.2, 6.2, 6.1], "spread": [0.1, 0.0, 0.1]}}}, "co_reactant_on_what_the_precursor_leaves_at_250_C": {"SiO₂": {"cell": "1.45 nm², 119 atoms before the gas, 1×1 k-points and 540 eV", "whole_molecule": {"held_by": "2 bonds between its H and the face's Ru", "shortest_distances_Å": {"its H to the face's Ru": 1.74}, "its_most_stretched_bond": "H–H, by 15%", "bader_charge_of_the_bound_molecule_e": -0.04, "binding_energy_eV": {"r²SCAN+rVV10": -0.6, "rev-vdW-DF2": -0.51, "optB88-vdW": -0.49, "HSE06-D3(BJ)": -0.58, "ωB97M-V": -0.62, "spread": "0.13 eV (22%)"}, "vibrations": "calculated", "desorption": {"log10_prefactor_per_second_at_250_C": 15.5, "log10_rate_constant_per_second": {"r²SCAN+rVV10": [9.6, 10.7, 11.5], "rev-vdW-DF2": [10.6, 11.5, 12.2], "optB88-vdW": [10.8, 11.7, 12.3], "HSE06-D3(BJ)": [9.9, 10.9, 11.7], "ωB97M-V": [9.4, 10.6, 11.4], "spread": [1.4, 1.1, 0.9]}}}, "fastest_reaction_by_r²SCAN+rVV10_at_250_C": {"equation": "Ru(dmpd)* + H₂ → RuH* + Hdmpd", "doubts": ["Some of these results are doubtful; see the notes after them."], "sort": "transfer of its hydrogen to the fragment's dmpd", "lengths_at_its_top_Å": {"H–H, parting": 1.56, "H–C, forming": 1.7, "Ru–H, forming": 1.62}, "barrier_eV": {"r²SCAN+rVV10": 0.36, "rev-vdW-DF2": 0.4, "optB88-vdW": 0.42, "HSE06-D3(BJ)": 0.39, "ωB97M-V": 0.42, "spread": "0.06 eV (17%)"}, "top_eV": {"r²SCAN+rVV10": -0.25, "rev-vdW-DF2": -0.12, "optB88-vdW": -0.07, "HSE06-D3(BJ)": -0.18, "ωB97M-V": -0.2, "spread": "0.18 eV (72%)"}, "reaction_energy_with_the_by_product_in_the_gas_eV": {"r²SCAN+rVV10": 2.47, "rev-vdW-DF2": 2.83, "optB88-vdW": 2.83, "HSE06-D3(BJ)": 2.21, "ωB97M-V": 2.01, "spread": "0.82 eV (33%)"}, "desorption_barrier_of_the_by_product_eV": {"r²SCAN+rVV10": 2.86, "rev-vdW-DF2": 3.07, "optB88-vdW": 3.05, "HSE06-D3(BJ)": 2.59, "ωB97M-V": 2.41, "spread": "0.66 eV (23%)"}, "vibrations": "calculated", "log10_prefactor_per_second_at_250_C": 13.2, "notes_on_the_results": {"doubts": ["By r²SCAN+rVV10 at 250 °C its product mostly falls back, so its rate rests on the assumed further step, and would be higher if that is quicker.", "The total spin changes on its way, and that crossing wasn't calculated."]}}, "log10_rate_of_the_fastest_reaction_per_site_per_second": {"r²SCAN+rVV10": [-6.2, -6.8, -7.3], "rev-vdW-DF2": [-8.1, -8.4, -8.6], "optB88-vdW": [-8.3, -8.6, -8.8], "HSE06-D3(BJ)": [-6.4, -7.0, -7.0], "ωB97M-V": [-6.1, -6.8, -5.5], "spread": [2.2, 1.8, 3.3]}, "other_reactions": [{"equation": "Ru(dmpd)* + H₂ → RuH(dmpd)* + H*, with that H on an atom that held the fragment", "r²SCAN+rVV10": {"top_eV": 0.13, "reaction_energy_eV": -0.13}, "notes_on_the_results": {"doubts": ["At 250 °C its product mostly falls back."]}}]}}, "comparison": {"about": "These are calculated steps on ideal slabs, and no forecast of whether or where a film grows, even where the methods agree. A rule that we built on such steps called 22 of 50 published cases of selective deposition rightly (44%), where always saying “no selectivity” gets 25. What follows comes from the same states as the rates above. The precursor's uptake is how often an empty site gains it for at least a second. Where the bound molecule stays that long, every collision is assumed to count, less any that a calculated saddle before that state turns back. Otherwise it's the collisions times the chance of its likeliest reaction that leaves its central atom there. It has a range where a product can fall back or carry that atom off, or where the whole molecule, if it ignored its neighbours, would fill most sites but leaves within a second, as the further step that uses that state up takes a second or no time. Where r²SCAN+rVV10 has a by-product leave within that second, its calculated exit is the further step, and gives no range.", "log10_of_the_precursor's_uptake_on_Mo(110)_over_that_on_SiO₂": {"r²SCAN+rVV10": [9.6, 7.4, 5.9], "rev-vdW-DF2": [9.4, 7.2, 5.8], "optB88-vdW": ["0.0 to 6.0", 4.5, 3.5], "spread": [9.6, 2.9, 2.4]}, "at_250_C": "By r²SCAN+rVV10, on Mo(110) the precursor binds by 4.8 eV and stays, and is assumed to be taken up at every collision, which is an upper limit, as any barrier on its way in is left out. On Mo(110) its bound state already has a bond far longer than in the gas, and so is partly reacted. On SiO₂ the precursor is taken up by reacting (O–H* + Ru(dmpd)₂ → O–Ru(dmpd)* + Hdmpd), at very roughly 10^-3 s⁻¹. On SiO₂ the top is approximate, so the rate is rough. On SiO₂ that reaction may have an easier way than the one that is given, so the rate may be too low. Its calculated uptake is at least tenfold faster on Mo(110) by all 3 methods."}, "run_times": {"about": "Measured hours of all the calculations that this pair draws on, most of which other records share. A card is a GPU.", "programs": ["dft", "dft", "PET-MAD-S 1.6.0", "dft-python", "simple-dftd3 1.7"], "r²SCAN+rVV10": {"core_hours": 945.06, "card_hours": 0.18}, "rev-vdW-DF2": {"core_hours": 37.24}, "optB88-vdW": {"core_hours": 28.28}, "HSE06-D3(BJ)": {"core_hours": 15.56, "card_hours": 0.04}, "ωB97M-V": {"core_hours": 124.5, "card_hours": 0.11}, "searches, and other runs": {"core_hours": 249.33, "card_hours": 0.13}}}